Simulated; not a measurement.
{"formula": "ScPt", "space_group": "Pm-3m", "property": "orbital make-up of the electronic states", "method": {"name": "r²SCAN, with Löwdin's projections of the states", "program": "our DFT code", "known_error": "In our tests on 61 crystals, our DFT code and VASP agreed within 0.05 eV on a centre and 1 point on a share nine times in ten, but another choice of orbitals often changes a share by 10 to 60% of itself, and typically moves a centre by 0.1 eV, or by 0.3 for an early metal's d and 0.7 for a metal's p."}, "notes": ["Our DFT code projects the states on free atoms' orbitals, made orthogonal by Löwdin's method, and our own script averages over energy, so counts and shares are approximate.", "A shell's centre is the mean energy of the middle 80% of its filled states, over all its element's atoms, and its marks are the means around their 10% and 90% points. Its count includes its share of the bonds, so a formally empty shell has one too.", "Energies are from the Fermi level, and states are counted down to −12 eV, or −17 for Sc 3d. A shell may have gaps between its marks, so its centre is a mean and needn't be a level. Weight in a distant band can pull a mark far out, and the centre too.", "Densities of states are of both spins, and are converged to about 5%, except beside narrow peaks and in dips. Those at the Fermi level are averaged over about 0.1 eV, so beside a steep edge they take in its tail.", "The rest of the states lies in shells that aren't named, such as most elements' outer s, or in no orbital, as between the atoms. Most metals' empty p shells aren't projected on, so their neighbours' counts and shares take in part of that weight.", "The d shell of Sc is wide enough to take in part of the neighbours' states, so its weight in the filled states and at the Fermi level can be too high.", "These states are calculated without spin–orbit coupling, which would split Pt 5d.", "The remaining notes are on the crystal's structure and ground state.", "A real form can lie above another if it is made at high pressure or temperature. DFT can also misrank two forms, as r²SCAN puts rutile above anatase, and hcp Co above bcc."], "caution": "The crystal's structure or ground state is in some doubt; see the notes after the results.", "structure": {"cell": {"a": 3.285}, "sites": [["Sc", "1a", 0, 0, 0], ["Pt", "1b", 0.5, 0.5, 0.5]], "relaxed_in": "r²SCAN", "starting_structure": "a calculated one from the Alexandria database"}, "values": {"filled_shells": {"Sc 3d": {"electrons_per_atom": 1.8, "centre_eV": -3.11, "lower_mark_eV": -5.3, "upper_mark_eV": -0.4}, "Pt 5d": {"electrons_per_atom": 9.0, "centre_eV": -3.84, "lower_mark_eV": -5.0, "upper_mark_eV": -2.3}}, "states_at_the_fermi_level_per_eV_per_atom": 0.54, "mean_states_per_eV_per_atom_in_ranges_from_the_fermi_level": {"−1.5 to 0 eV": 0.42, "−0.3 to 0 eV": 0.52, "0 to 0.3 eV": 0.62, "0 to 1.5 eV": 1.04}, "shares_at_the_fermi_level_percent": {"Sc 3d": 45, "Pt 5d": 22, "the rest": 32}, "states_at_the_fermi_level_per_eV_per_atom_of_its_element": {"Sc 3d": 0.49, "Pt 5d": 0.24}}, "ground_state": {"method": "r²SCAN", "program": "our DFT code", "energy_above_hull_meV_per_atom": 15, "magnetic_order": "none"}, "notes_on_the_results": {"notes": ["Within 1.5 eV of the Fermi level the density of states, per eV and atom and averaged over about 0.1 eV, is highest (1.79) at +1.30 eV. Within 1.5 eV of the Fermi level it is lowest (0.31) at −1.15 eV.", "The remaining notes are on the crystal's structure and ground state.", "The crystal's relaxation began in space group Pmma with 4 atoms in the primitive cell, and ended within 0.03 Å of the higher symmetry of space group Pm-3m.", "The crystal lies 15 meV per atom above another structure of this formula, one from OQMD in space group Cmcm."]}, "run_times": {"this_property": ["Our DFT code, r²SCAN single point with density of states (2 atoms, 11×11×11 k-mesh, 20×20×20 k-mesh for the density of states): 6 s on 4 vCPUs (Intel Xeon)."]}}